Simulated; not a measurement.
{"formula": "CaBiInBr6", "space_group": "P-31c", "property": "effective masses", "method": {"name": "r²SCAN+rVV10 without spin–orbit coupling or phonons, as the bare bands' conductivity masses, averaged over each edge's carriers at 300 K", "program": "The DFT code and BoltzTraP2 26.3.1", "known_error": "Without spin–orbit coupling, masses in compounds of Tl, Pb, Bi, Po or At can be far off, and in our tests on two lead chalcogenides were about four times the measured ones or more."}, "notes": ["A carrier's mass is the harmonic mean over directions.", "The distance to the next band is the least at one k-point, among the states within 0.1 eV of the edge.", "A density-of-states mass gives the effective density of states at 300 K, and can lie under the conductivity mass where a band isn't parabolic.", "Spin–orbit coupling on its heavy atoms can change the masses markedly.", "Coordinates of k are in the reciprocal axes of the conventional cell.", "The remaining notes are on the crystal's structure and ground state.", "Without spin–orbit coupling, the gap in r²SCAN+rVV10 of a compound of Pb, Bi or Po can be far wider than the real one, as it is in PbTe and Bi₂Te₃.", "With spin–orbit coupling a gap in r²SCAN+rVV10 is usually too narrow, so it needn't be nearer the real one than the gap without."], "caution": "Some of these results are doubtful; see the notes after them.", "values": {"electron_mass_mₑ": 1.1, "electron_masses_by_direction_mₑ": {"in the ab plane": 1.2, "along c": 1.1}, "electron_density_of_states_mass_mₑ": 4.0, "effective_density_of_conduction_states_at_300_K_per_cm3": 2e+20, "conduction_bottom_at": "near k = (0.48, −0.24, 0.26)", "distance_to_the_next_conduction_band_eV": 0.0, "hole_mass_mₑ": 1.1, "hole_masses_by_direction_mₑ": {"in the ab plane": 1.1, "along c": 1.2}, "hole_density_of_states_mass_mₑ": 1.0, "effective_density_of_valence_states_at_300_K_per_cm3": 2.6e+19, "valence_top_at": "Γ", "distance_to_the_next_valence_band_eV": 0.12}, "structure": {"cell": {"a": 7.396, "c": 13.689}, "sites": [["Ca", "2c", "1/3", "2/3", 0.25], ["Bi", "2d", "2/3", "1/3", 0.25], ["In", "2b", 0, 0, 0], ["Br", "12i", 0.0019, 0.3664, 0.629]], "relaxed_in": "r²SCAN+rVV10", "starting_structure": "a calculated one from the Alexandria database"}, "ground_state": {"method": "r²SCAN+rVV10", "program": "dft", "energy_above_hull_meV_per_atom": 57, "magnetic_order": "none"}, "notes_on_the_results": {"notes": ["With spin–orbit coupling the conduction bottom is at Γ, so the electrons' masses may differ from these."]}, "run_times": {"this_property": ["r²SCAN+rVV10 single point with band energies, 6 runs (18 atoms, 18 k-points): from 10 s (bands at 17 k-points) to 65 s (bands at 320 k-points) on 16 vCPUs, summing to 3.0 min.", "r²SCAN+rVV10 single point with band energies (18 atoms, 18 k-points, bands at 1 k-point): 6 s on 4 vCPUs (AMD EPYC).", "BoltzTraP2, band interpolation and Boltzmann transport (18 atoms, 8 bands, 528 irreducible k-points): 9 s on 4 vCPUs (AMD EPYC).", "Together these used 49 vCPU-minutes."]}}